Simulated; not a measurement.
{"formula": "CoGa2I8", "space_group": "C2/m", "property": "magnetic ordering temperature, exchange couplings and magnons", "method": {"name": "r²SCAN+U+rVV10 (U = 2.3 eV on Co) fit to collinear orders' energies, with a classical Monte Carlo", "program": "The DFT code and UppASD 6.0.2", "known_error": "On oxides and fluorides with a U it was mostly too low, and came within a quarter of the measured ordering temperature for 7 of 9 in our first test but only 1 of 11 in a second, where it gave 0.1 to 2 times the measured one, and it was far too high for a ferromagnetic iodide."}, "notes": ["The couplings are from the energies of collinear orders, with the relaxed crystal held. 10 runs were made, in cells of up to 22 atoms. The k-meshes have 12 to 18 points.", "The Curie–Weiss temperature is much rougher than an ordering temperature, and can have the wrong sign where couplings compete.", "A coupling's neighbours are the number of such pairs that an atom of its first site has, on average.", "With the same couplings, quantum spins S would have mean-field and Curie–Weiss temperatures (S + 1)/S times as large as these classical ones.", "With a U the couplings and magnons may still be too strong. Classical spins order too low, which can hide that in the temperature.", "The values leave out spin–orbit coupling.", "The remaining notes are on the crystal's structure and ground state.", "In our tests on five chlorides and bromides, the gap in r²SCAN with a U was up to 1.5 eV too narrow.", "With spin–orbit coupling a gap in r²SCAN+U+rVV10 is usually too narrow, so it needn't be nearer the real one than the gap without.", "r²SCAN+U+rVV10 can choose the wrong magnetic order, or give one to a crystal that really has none."], "caution": "Some of these results are doubtful; see the notes after them.", "structure": {"cell": {"a": 14.354, "b": 8.623, "c": 6.754, "beta": 91}, "sites": [["Co", "2a", 0, 0, 0], ["Ga", "4i", 0.1739, 0, 0.6124], ["I", "4i", 0.1744, 0, 0.2337], ["I", "4i", 0.3414, 0, 0.7275], ["I", "8j", 0.0795, 0.2273, 0.7635]], "relaxed_in": "r²SCAN+U+rVV10 (U = 2.3 eV on Co)", "starting_structure": "a calculated one from the Alexandria database"}, "values": {"neel_temperature_K": 2.1, "mean_field_temperature_K": 3.1, "curie_weiss_temperature_K": -4.0, "model_keeps_the_order": true, "magnon_bandwidth_meV": 0.62, "mean_spins_with_what_they_induce_μB": {"Co": 3.0}, "chief_couplings": [{"pair": "Co–Co", "distance_Å": 6.75, "neighbours": 2, "spins": "opposed", "J_meV": -0.09}, {"pair": "Co–Co", "distance_Å": 8.37, "neighbours": 4, "spins": "opposed", "J_meV": -0.18}, {"pair": "Co–Co", "distance_Å": 8.62, "neighbours": 2, "spins": "parallel", "J_meV": -0.06}]}, "ground_state": {"method": "r²SCAN+U+rVV10", "program": "dft", "energy_above_hull_meV_per_atom": 9, "magnetic_order": "antiferromagnetic"}, "notes_on_the_results": {"notes": ["They are fitted to E = −Σ J e·e over pairs of unit vectors, so a positive J favours parallel spins. There are 3 couplings, out to 8.6 Å, which take in those of longer bonds. The fit misses the energies by 0.01 meV per spin, where those energies span 0.93 meV per spin.", "All of one atom's couplings add up to: Co +0.81 meV. In such a sum each counts as positive where it favours this order. In the model, parallel spins lie 0.93 meV per spin above this order, with the structure held.", "In the model this order is stable against every small turn, so no spiral, canting or other order lies lower.", "The order's stiffness depends on distant couplings, which stand in for all longer ones, so the Monte Carlo's figure is rough.", "The magnons are from linear spin-wave theory without anisotropy, and long waves travel at 0.60 km/s in the fastest direction and 0.22 in the slowest. But the long waves depend too much on distant couplings for that to be given as a value.", "The remaining notes are on the crystal's structure and ground state.", "The crystal's relaxation moved far from the starting structure.", "The ground state's band edges weren't searched for again with spin–orbit coupling, so its gap with that may be too wide."]}, "run_times": {"this_property": ["r²SCAN+U+rVV10 single point, 10 runs (22 atoms, spin-polarised): from 7 s (12 k-points) to 56 s (18 k-points) on 16 vCPUs, summing to 4.7 min.", "UppASD, classical Heisenberg Monte Carlo temperature scan with the model's ground state and spin waves (2 spins and 8 couplings per cell, supercells of some thousands of spins): 25 s on 16 vCPUs (AMD EPYC).", "Together these used 81 vCPU-minutes."]}}